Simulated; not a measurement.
{"formula": "Hf3Pd4As4", "space_group": "Pm", "property": "Bader charges", "method": {"name": "r²SCAN, with Bader's analysis of the density", "program": "our DFT code", "known_error": "In our tests on over 100 crystals, our DFT code's and VASP's mean charges of an element differed by 0.01 e in the median, and by about 0.3 e at most, in perchlorates, where our DFT code's match a calculation with all the electrons."}, "notes": ["Sites are numbered by element in the order of the structure's list, and are given only where an element's atoms differ by 0.05 e or more.", "A Bader charge is not an oxidation state: in a salt it's usually smaller, and in an alloy it also counts how the atoms share the space.", "Our own script averages the atoms' charges, and gives any maximum of the density on a bond between two like atoms of a non-metal or metalloid to those atoms.", "Electrons between the atoms, as in an electride, count as an atom's unless the density has a maximum there.", "The values leave out spin–orbit coupling."], "values": {"mean_charges_e": {"Hf": 1.75, "Pd": -0.47, "As": -0.84}, "charges_of_unlike_sites_e": {"Hf1": 1.73, "Hf2": 1.72, "Hf3": 1.8, "Pd1": -0.42, "Pd2": -0.4, "Pd3": -0.52, "Pd4": -0.55, "As1": -0.81, "As2": -0.62, "As3": -0.88, "As4": -1.04}, "mean_basin_volumes_Å3": {"Hf": 13.8, "Pd": 18.1, "As": 20.9}}, "structure": {"cell": {"a": 6.593, "b": 3.894, "c": 7.689, "beta": 90.56}, "sites": [["Hf", "1a", 0, 0, 0], ["Hf", "1a", 0.4949, 0, 0.1302], ["Hf", "1b", 0.5782, 0.5, 0.5094], ["Pd", "1a", 0.4103, 0, 0.7562], ["Pd", "1a", 0.8945, 0, 0.3808], ["Pd", "1b", 0.1898, 0.5, 0.2571], ["Pd", "1b", 0.6767, 0.5, 0.8796], ["As", "1a", 0.2965, 0, 0.445], ["As", "1a", 0.818, 0, 0.6942], ["As", "1b", 0.27, 0.5, 0.9343], ["As", "1b", 0.7831, 0.5, 0.1934]], "relaxed_in": "r²SCAN", "starting_structure": "a calculated one from the Open Quantum Materials Database"}, "ground_state": {"method": "r²SCAN", "program": "our DFT code", "energy_above_hull_meV_per_atom": 0, "magnetic_order": "none"}, "run_times": {"this_property": ["Our DFT code, r²SCAN single point with Bader charges (11 atoms, 450 k-points): 33 s on 16 vCPUs (AMD EPYC)."]}}